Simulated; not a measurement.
{"property": "how strain changes a hop's barrier", "host": "polar Hf0.5Zr0.5O2 with its cations ordered", "formula": "HfZrO4", "defect": "an interstitial Ge", "symbol": "Ge_i", "method": "Plane-wave PAW DFT, in a supercell of 144 sites with one k-point away from Γ, Gaussian smearing of 0.01 eV and no symmetry, at 0 K and without vibrations, dispersion or spin–orbit coupling. The starts are the lowest form and the highest saddle of the lowest path for long-range travel that a search with elastic bands had found in r²SCAN, without strain and with an older build. r²SCAN relaxed the atoms to 0.005 eV/Å without strain, and to 0.01 at each strain of the series. The saddle, to twice those forces, came from a minimum-mode search that tested its curvature and order once but not its ends, and was mostly followed by relaxations across that mode and our own Newton steps along it. HSE06 and PBEsol each moved the atoms again, without strain. Each method has its own lattice and elastic constants, and its cutoff's middle is 570 eV in r²SCAN, 510 eV in HSE06 and 510 eV in PBEsol. Each relaxed cell was searched for lower electronic states. A strained one starts from the unstrained structure and magnetic order, so another form may come lower under strain. Dipoles come from the stress less the perfect supercell's, averaged over the defect's own symmetry. Charged formation energies have Kumagai and Oba's correction, with r²SCAN's static permittivity and its slope in the strain. Their dipoles take the band edge's own slope, in place of the program's estimated offset. A barrier is a plain difference of energies.", "known_error": "This kind missed its check against measurements. The main methods missed five measured migration volumes, all small, by 93% of their mean size on average. Only one was in a host with a gap, germanium, where r²SCAN has the right sign but over twice the size. No saddle's anisotropy was checked. A migration volume can depend on the supercell's size, mostly in oxides and Ge. In r²SCAN a larger supercell changed 13 of 77 migration volumes by over 10% and 0.5 Å³, with a median of 19% among those. Ten of them were among the 32 in oxides, and two among the five in Ge.", "definitions": "Strain and stress are positive in tension. The conventional cell's a lies along x and its b in the plane of x and y, and tensors are listed as xx, yy, zz, yz, xz and xy. The elastic dipole is minus the formation energy's slope in the strain, with the atoms' chemical potentials fixed. The relaxation volume is that energy's slope in the pressure, where 1 Å³ is 6.24 meV/GPa. It's the crystal's change of volume at a fixed number of sites. An atom's listed neighbours are only its nearest, and may leave out bonds that are over about a tenth longer. A charged defect's values depend on where its electrons go, and have the Fermi level tied to the valence band's top unless they name the conduction band. Where a strain splits either edge, dipoles and slopes take its mean. The barrier is the saddle's energy over the lowest form's, which needn't lie beside it, and leaves out the defect's formation. The migration dipole is the saddle's less the mean over the lowest form's orientations, and a positive migration volume means that pressure raises the barrier. Under biaxial strain the crystal is a film on the named plane with a free face, and under uniaxial stress a bar along the named direction with free sides, both by linear elasticity.", "notes": ["Another saddle on the path lay within 0.15 eV of this one, and could become the highest under strain.", "This charge needn't be the stable one at a given Fermi level.", "The series changes the barrier by more than the margin at which the search met another form. No such rival was strained, so at the larger strains this needn't be the barrier to travel.", "Without strain, one such path runs only along one line, or any equivalent one, and the search found none as low that spreads further."], "host_crystal": {"space_group": "Pc", "a_b_c_Å": {"r²SCAN": [5.265, 5.051, 5.078], "HSE06": [5.256, 5.046, 5.072], "PBEsol": [5.242, 5.034, 5.056]}, "β_in_r²SCAN_degrees": 90.2, "volume_per_atom_Å3": {"r²SCAN": 11.25, "HSE06": 11.21, "PBEsol": 11.12}, "bulk_modulus_GPa": {"r²SCAN": 214, "HSE06": 215, "PBEsol": 215}, "elastic_constants_in_r²SCAN_GPa": {"C11": 374, "C12": 143, "C13": 108, "C15": -1, "C22": 404, "C23": 130, "C25": 3, "C33": 395, "C35": 2, "C44": 92, "C46": -2, "C55": 89, "C66": 130}, "band_gap_eV": {"r²SCAN": 4.47, "HSE06": 5.63, "PBEsol": 3.93}, "gap_under_pressure_meV_per_GPa": {"r²SCAN": 13.0, "HSE06": 10.9, "PBEsol": 14.0}}, "lowest_form": {"charge": 4, "net_spin_μB": 0, "structure_in_r²SCAN": {"point_group_within_0.1_Å": "1", "in_words": "One Ge lies between the sites, with 6 O at 1.82 to 1.94 Å. The host's other largest moves are O by 0.75 Å, Zr by 0.49 Å, Hf by 0.48 Å and O by 0.41 Å.", "nearest_atoms_Å": ["Ge 0.00 0.00 0.00", "O -1.28 -0.88 -0.94", "O 1.14 1.12 0.96", "O 0.42 1.19 -1.40", "O -1.30 1.09 0.83", "O 0.03 -1.33 1.35", "O 1.27 -1.23 -0.79", "Hf 2.69 0.21 -0.17", "Zr -0.75 0.01 2.75", "O 1.06 -1.27 3.87"]}, "Bader_charges_and_volumes_in_r²SCAN": "Ge +2.48 e and 5.7 Å³; the perfect host's Hf +2.73 e and 9.8 Å³; the perfect host's O -1.36 e and 12.0 Å³; the perfect host's Zr +2.70 e and 9.9 Å³", "elastic_dipole_eV": {"r²SCAN": [46.7, 17.0, 23.6, -2.8, -5.0, -0.6], "HSE06": [48.3, 16.8, 24.8, -2.8, -4.9, -0.5], "PBEsol": [42.1, 15.8, 21.5, -2.5, -5.5, -0.5]}, "relaxation_volume_Å3": {"r²SCAN": 22.5, "HSE06": 23.5, "PBEsol": 19.9}, "relaxation_volume_with_the_Fermi_level_at_the_conduction_band_Å3": {"r²SCAN": 30.8, "HSE06": 30.5, "PBEsol": 28.9}}, "saddle": {"charge": 4, "net_spin_μB": 0, "structure_in_r²SCAN": {"point_group_within_0.1_Å": "1", "in_words": "One Ge lies between the sites, with 4 O at 1.72 to 1.87 Å. The host's other largest moves are O by 0.79 Å, Hf by 0.55 Å, Zr by 0.55 Å and O by 0.48 Å.", "nearest_atoms_Å": ["Ge 0.00 0.00 0.00", "O 1.54 -0.48 0.59", "O -1.23 -1.15 0.44", "O -0.13 1.62 -0.62", "O 0.17 -0.86 -1.66", "Hf 1.32 0.85 -2.11", "Zr -2.39 0.57 1.11"]}, "Bader_charges_and_volumes_in_r²SCAN": "Ge +2.36 e and 6.6 Å³", "elastic_dipole_eV": {"r²SCAN": [39.5, 12.0, 22.3, -11.5, -6.7, -0.4], "HSE06": [40.8, 12.8, 24.9, -11.4, -7.2, -0.3], "PBEsol": [38.3, 11.4, 20.0, -10.9, -5.8, -0.1]}, "relaxation_volume_Å3": {"r²SCAN": 19.2, "HSE06": 20.6, "PBEsol": 17.5}, "relaxation_volume_with_the_Fermi_level_at_the_conduction_band_Å3": {"r²SCAN": 27.5, "HSE06": 27.5, "PBEsol": 26.5}}, "hop": {"largest_moves_between_its_ends": "Ge by (-0.3, -0.7, -1.5) Å", "barrier_eV": {"r²SCAN": 2.42, "HSE06": 2.51, "PBEsol": 2.27}, "migration_dipole_eV": {"r²SCAN": [-7.2, -5.0, -1.3, -11.5, -1.7, -0.4], "HSE06": [-7.5, -4.1, 0.0, -11.4, -2.4, -0.3], "PBEsol": [-3.9, -4.5, -1.6, -10.9, -0.3, -0.1]}, "migration_volume_Å3": {"r²SCAN": -3.3, "HSE06": -2.9, "PBEsol": -2.4}, "slopes_of_the_barrier": {"meV_per_%_of_biaxial_strain": {"(0 0 1)": {"r²SCAN": 114, "HSE06": 116, "PBEsol": 73}}, "meV_per_%_of_strain_under_uniaxial_stress": {"[1 0 0]": {"r²SCAN": 56, "HSE06": 64, "PBEsol": 21}}}, "classical_rates_with_an_assumed_prefactor_of_1e13_per_s": {"at_400_°C": {"log10_of_hops_per_s": {"r²SCAN": -5.1, "HSE06": -5.8, "PBEsol": -4.0}, "factor_at_1_GPa_of_pressure": {"r²SCAN": 1.4, "HSE06": 1.4, "PBEsol": 1.3}, "range_of_the_methods_in_decades": 1.8}}}, "agreement_of_the_methods": "Each of the defect's volumes and slopes has 3 methods. Of the 7 that aren't close to zero, they agree on every sign, and their range is a median 15% of the largest size.", "series_in_r²SCAN": {"hydrostatic_pressure": {"volume_change_%": [-1.5, 0.0, 1.5], "pressure_GPa": [3.35, 0.0, -3.07], "lowest_form": {"mean_distance_from_Ge_to_its_6_nearest_O_Å": [1.876, 1.879, 1.883]}, "saddle": {"mean_distance_from_Ge_to_its_4_nearest_O_Å": [1.764, 1.766, 1.77]}, "barrier_eV": [2.348, 2.416, 2.484]}, "biaxial_strain_on_(0 0 1)": {"strain_%": [-2.0, -1.0, 0.0, 1.0, 2.0], "stress_GPa": [-10.07, -4.84, 0.0, 4.34, 8.03], "volume_change_per_unit_strain": 1.4, "lowest_form": {"mean_distance_from_Ge_to_its_6_nearest_O_Å": [1.873, 1.876, 1.879, 1.883, 1.886]}, "saddle": {"mean_distance_from_Ge_to_its_4_nearest_O_Å": [1.757, 1.761, 1.766, 1.772, 1.779]}, "barrier_eV": [2.223, 2.313, 2.416, 2.542, 2.686]}, "uniaxial_stress_along_[1 0 0]": {"strain_%": [-1.0, 0.0, 1.0], "stress_GPa": [-3.23, 0.0, 3.01], "volume_change_per_unit_strain": 0.53, "lowest_form": {"mean_distance_from_Ge_to_its_6_nearest_O_Å": [1.879, 1.879, 1.879]}, "saddle": {"mean_distance_from_Ge_to_its_4_nearest_O_Å": [1.764, 1.766, 1.768]}, "barrier_eV": [2.369, 2.416, 2.481]}}, "run_times": ["r²SCAN relaxation and search for lower states of the perfect supercell, in the DFT code (144 atoms): 185 s on 8 vCPUs (AMD EPYC).", "r²SCAN relaxation and search for lower states, in the DFT code (145 atoms): 239 s on 8 vCPUs (AMD EPYC).", "r²SCAN relaxations and searches for lower states under strain of the perfect supercell, in the DFT code, 3 runs (144 atoms): 378 to 863 s each on 8 vCPUs (AMD EPYC).", "r²SCAN relaxations and searches for lower states under strain, in the DFT code (145 atoms): 1,627 s on 8 vCPUs (AMD EPYC).", "r²SCAN saddle search and search for lower states, in the DFT code (145 atoms): 847 s on 8 vCPUs (AMD EPYC).", "r²SCAN saddle searches and searches for lower states under strain, in the DFT code (145 atoms): 2,726 s on 8 vCPUs (AMD EPYC).", "HSE06 relaxation and search for lower states of the perfect supercell, in the DFT code (144 atoms): 38 s on one H100.", "HSE06 relaxation and search for lower states, in the DFT code (145 atoms): 38 s on one H200.", "HSE06 saddle search and search for lower states, in the DFT code (145 atoms): 46 s on one H100.", "PBEsol relaxation and search for lower states of the perfect supercell, in the DFT code (144 atoms): 92 s on 8 vCPUs (AMD EPYC).", "PBEsol relaxation and search for lower states, in the DFT code (145 atoms): 143 s on 8 vCPUs (AMD EPYC).", "PBEsol saddle search and search for lower states, in the DFT code (145 atoms): 244 s on 8 vCPUs (AMD EPYC)."]}